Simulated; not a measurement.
{"formula": "CrHf3Se6", "space_group": "R-3", "property": "magnetic ground state among collinear orders", "method": {"name": "r²SCAN", "program": "dft", "known_error": "On metals of V to Ni other than oxides and halides in our tests, it told rightly whether a magnet has a net moment or is an antiferromagnet in 82 of 96, made strong magnets' net moments 14% too large on average, and gave moments to 13 of 22 that have no magnetic order. Its competing phases and elements may have used any of our builds. Put on one zero, their energies agreed within 0.13 meV per atom in nine of ten, but about one magnetic run in fifty ended in another state."}, "notes": ["The moments are spins alone, and a site's is that within a sphere whose radius is about 0.4 of its atom's shortest bond.", "A label such as Hf2 counts that element's sites, in the structure's order.", "The values with spin–orbit coupling rest on a further run, with no atom moved and the spins started along c. All the others leave it out.", "Plain r²SCAN's moments in the antiferromagnetic metals that we tested were about right where the measured ones are large, but 1 to 2 μB too high where those are about 2 μB or less. Plain r²SCAN also gives moments, small or large, to many metals that have no magnetic order.", "Without a U, r²SCAN can turn an insulating sulfide or selenide with moments into a metal, as r²SCAN did GaV₄S₈ in our tests, though most such metals had no gap in HSE06 either.", "r²SCAN puts the magnetic metals Cr, Fe and Co too low in energy beside many of their compounds, so this crystal's energy above the hull may be too high."], "caution": "Some of these results are doubtful; see the notes after them.", "structure": {"cell": {"a": 6.457, "c": 19.231}, "sites": [["Cr", "3a", 0, 0, 0], ["Hf", "3b", 0, 0, 0.5], ["Hf", "6c", 0, 0, 0.1691], ["Se", "18f", 0.0015, 0.3331, 0.5835]], "relaxed_in": "r²SCAN", "starting_structure": "a calculated one from the Alexandria database"}, "values": {"magnetic_order": "antiferromagnetic", "kind_of_order_is_decided_in_this_method": true, "net_moment_μB_per_formula_unit": 0.0, "site_moments_μB": {"Cr": [3.73, -3.73], "Hf2": [0.05, -0.05]}, "with_spin_orbit": {"sizes_of_spin_moments_μB": {"Cr": 3.73}}, "without_it_on_the_same_k_points": {"sizes_of_spin_moments_μB": {"Cr": 3.73}}, "list_of_orders": [{"order": "the ground state's order (spins opposed in none of the Cr–Cr pairs at 6.46 Å and all at 7.42 Å)", "energy_meV_per_magnetic_atom": -43}, {"order": "spins opposed in 2/3 of the Cr–Cr pairs at 6.46 Å and 2/3 at 7.42 Å", "energy_meV_per_magnetic_atom": -2.9}, {"order": "spins opposed in 2/3 of the Cr–Cr pairs at 6.46 Å and 1/3 at 7.42 Å", "energy_meV_per_magnetic_atom": -1.5}, {"order": "parallel spins", "energy_meV_per_magnetic_atom": 0}]}, "ground_state": {"method": "r²SCAN", "program": "dft", "energy_above_hull_meV_per_atom": 43}, "notes_on_the_results": {"notes": ["By their coarse meshes of k-points, the list's energies can be several meV off.", "Spins are parallel out to 6.46 Å, and opposed in all of the Cr–Cr pairs at 7.42 Å and in all at 9.83 Å. The spins form alternating (001) layers, 6.4 Å apart. With its spins parallel, the net moment is 4.28 μB per formula unit, which counts the spin outside the spheres too.", "This is the lowest state found from six collinear starts. The list's distances and energies, per Cr, are from rougher runs with fewer k-points, on the structure relaxed from parallel spins. With the full k-points, and relaxed only where that promised a gain, this state lies 45 meV per Cr below parallel spins. Relaxing this order promised next to no gain, so its structure is the one to which the parallel start relaxed."]}}